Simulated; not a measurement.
{"formula": "Li5Ni3N3", "space_group": "P-62m", "property": "orbital make-up of the electronic states", "method": {"name": "r²SCAN, with Löwdin's projections of the states", "program": "our DFT code", "known_error": "In our tests on 61 crystals, our DFT code and VASP agreed within 0.05 eV on a centre and 1 point on a share nine times in ten, but another choice of orbitals often changes a share by 10 to 60% of itself, and typically moves a centre by 0.1 eV, or by 0.3 for an early metal's d and 0.7 for a metal's p."}, "notes": ["Our DFT code projects the states on free atoms' orbitals, made orthogonal by Löwdin's method, and our own script averages over energy, so counts and shares are approximate.", "A shell's centre is the mean energy of the middle 80% of its filled states, over all its element's atoms, and its marks are the means around their 10% and 90% points. Its count includes its share of the bonds, so a formally empty shell has one too.", "What a shell has below the lowest energy that is counted, as in the 2s bands of N, O and F, is left out, so its count can be short.", "Energies are from the Fermi level, and states are counted down to −12 eV. A shell may have gaps between its marks, so its centre is a mean and needn't be a level. Weight in a distant band can pull a mark far out, and the centre too.", "Densities of states are of both spins, and are converged to about 5%, except beside narrow peaks and in dips. Those at the Fermi level are averaged over about 0.1 eV, so beside a steep edge they take in its tail.", "The rest of the states lies in shells that aren't named, such as most elements' outer s, or in no orbital, as between the atoms. Most metals' empty p shells aren't projected on, so their neighbours' counts and shares take in part of that weight."], "values": {"filled_shells": {"Ni 3d": {"electrons_per_atom": 8.6, "centre_eV": -2.07, "lower_mark_eV": -5.0, "upper_mark_eV": -0.9}, "N 2p": {"electrons_per_atom": 4.5, "centre_eV": -4.38, "lower_mark_eV": -6.3, "upper_mark_eV": -1.5}}, "states_at_the_fermi_level_per_eV_per_atom": 0.3, "mean_states_per_eV_per_atom_in_ranges_from_the_fermi_level": {"−1.5 to 0 eV": 0.67, "−0.3 to 0 eV": 0.3, "0 to 0.3 eV": 0.32, "0 to 1.5 eV": 0.26}, "shares_at_the_fermi_level_percent": {"Ni 3d": 58, "N 2p": 32, "the rest": 10}, "states_at_the_fermi_level_per_eV_per_atom_of_its_element": {"Ni 3d": 0.64, "N 2p": 0.36}}, "structure": {"cell": {"a": 6.48, "c": 3.439}, "sites": [["Li", "2c", "1/3", "2/3", 0], ["Li", "3f", 0.2636, 0, 0], ["Ni", "3g", 0.6335, 0, 0.5], ["N", "3f", 0.6342, 0, 0]], "relaxed_in": "r²SCAN", "starting_structure": "a calculated one from the Materials Project"}, "ground_state": {"method": "r²SCAN", "program": "our DFT code", "energy_above_hull_meV_per_atom": 0, "magnetic_order": "none"}, "notes_on_the_results": {"notes": ["Within 1.5 eV of the Fermi level the density of states, per eV and atom and averaged over about 0.1 eV, is highest (1.86) at −1.40 eV. It stays above half of that from −2.23 to −1.18 eV, which reaches beyond those 1.5 eV. Within 1.5 eV of the Fermi level it is lowest (0.030) at +1.15 eV."]}, "run_times": {"this_property": ["Our DFT code, r²SCAN single point with density of states (11 atoms, 490 k-points, 2,736-point k-mesh for the density of states): 16 s on 16 vCPUs (AMD EPYC)."]}}